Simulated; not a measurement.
{"series": "Exchange of hydroxide, oxide or water for L, with a charge of 0, to give Ta(V) with 2 × L, at a net charge of −1", "what_changes": "the ligand L", "about": "These values are gathered from the members' own records, and the series may have further members that aren't given here. A pair of members is compared in the methods that have both. The methods disagree on it if two put it in opposite orders, each by more than any stated margin, and it's otherwise too close to tell if one is within that margin. Signs are counted likewise. A percentage is null where the mean size is within the margin. Agreement between methods doesn't show that they're right.", "quantities": [{"quantity": "log₁₀ K of exchange, with 12 outer waters", "methods_and_checks": ["Single points in def2-TZVPD and SMD water, with any CCSD(T) in a local approximation (DLPNO) and near its basis limit, on B3LYP-D4's structures and vibrations of the lowest forms that a learned potential proposed, at 25 °C. Any CCSD(T) has ωB97M-V's outer waters. All methods share their arrangements, which scatter by about 6 kJ/mol a solute, so small differences between members may be chance. We found too few measured constants of this sort to check it. As a rough guide, this is the check of our binding constants. Against 553 binding constants that were measured, or follow from measured constants, ωB97M-V's values with 12 outer waters were 2.5 powers of ten off on average (50% of their mean size), with a mean error of +1.8.", {"for": ["acetate, as C₂H₄O₂", "fluoride, as HF", "glycinate, as C₂H₅NO₂", "oxalate, as C₂H₂O₄", "peroxide, as H₂O₂", "phosphate, as H₃PO₄"], "about": "The local approximation can err more for a metal's oxo ions than for other species. On seven such reactions it was within 0.04 eV of canonical CCSD(T) for four, and off by 1.0, 2.2 and 2.3 powers of ten for the rest, the last being for HMnO₄'s pKa with no outer waters, which it puts at −2.0 against the canonical −4.3 (about 50% off)."}], "members": [{"member": "acetate, as C₂H₄O₂", "note": "[Ta(C₂H₃O₂)(OH)₅]⁻ + C₂H₄O₂ ⇌ [TaO(C₂H₃O₂)₂(OH)₂(H₂O)]⁻ + H₂O.", "ωB97M-V": 1.3, "PBE0-D3(BJ)": 1.7, "r²SCAN-D4": 1.4}, {"member": "catecholate, as C₆H₆O₂", "note": "[TaO(C₆H₄O₂)(OH)₂(H₂O)]⁻ + C₆H₆O₂ ⇌ [Ta(C₆H₄O₂)₂(OH)₂]⁻ + 2 H₂O.", "ωB97M-V": 5.8, "PBE0-D3(BJ)": 8.0, "r²SCAN-D4": 6.8}, {"member": "fluoride, as HF", "note": "[TaF(OH)₅]⁻ + HF ⇌ [TaOF₂(OH)₂(H₂O)]⁻ + H₂O.", "ωB97M-V": 9.0, "PBE0-D3(BJ)": 9.1, "r²SCAN-D4": 7.6}, {"member": "glycinate, as C₂H₅NO₂", "note": "[TaO(C₂H₄NO₂)(OH)₃]⁻ + C₂H₅NO₂ ⇌ [TaO(C₂H₄NO₂)₂(OH)₂]⁻ + H₂O.", "ωB97M-V": 1.8, "PBE0-D3(BJ)": -0.9, "r²SCAN-D4": -0.3, "CCSD(T)": 1.8}, {"member": "malonate, as C₃H₄O₄", "note": "[TaO(C₃H₂O₄)(OH)₂(H₂O)]⁻ + C₃H₄O₄ ⇌ [Ta(C₃H₂O₄)(C₃H₃O₄)(OH)₃]⁻ + H₂O.", "ωB97M-V": 2.7, "PBE0-D3(BJ)": 2.7, "r²SCAN-D4": 2.1}, {"member": "oxalate, as C₂H₂O₄", "note": "[Ta(C₂O₄)(OH)₄]⁻ + C₂H₂O₄ ⇌ [Ta(C₂O₄)₂(OH)₂(H₂O)]⁻ + H₂O.", "ωB97M-V": 4.8, "PBE0-D3(BJ)": 4.0, "r²SCAN-D4": 3.7}, {"member": "peroxide, as H₂O₂", "note": "[Ta(O₂)(OH)₄(H₂O)]⁻ + H₂O₂ ⇌ [Ta(O₂)₂(OH)₂(H₂O)]⁻ + 2 H₂O.", "ωB97M-V": 5.6, "PBE0-D3(BJ)": 6.6, "r²SCAN-D4": 6.5, "CCSD(T)": 8.3}, {"member": "phosphate, as H₃PO₄", "note": "[Ta(HPO₄)(OH)₄(H₂O)]⁻ + H₃PO₄ ⇌ [Ta(HPO₄)(H₂PO₄)(OH)₃]⁻ + 2 H₂O.", "ωB97M-V": 4.7, "PBE0-D3(BJ)": 4.6, "r²SCAN-D4": 3.7}, {"member": "silicate, as H₄SiO₄", "note": "[TaO(H₃SiO₄)(OH)₃(H₂O)]⁻ + H₄SiO₄ ⇌ [Ta(H₃SiO₄)₂(OH)₄]⁻ + H₂O.", "ωB97M-V": 4.6, "PBE0-D3(BJ)": 5.0, "r²SCAN-D4": 4.2}]}, {"quantity": "log₁₀ K of exchange, with no outer waters", "methods_and_checks": ["Single points in def2-TZVPD and SMD water, with any CCSD(T) in a local approximation (DLPNO) and near its basis limit, on B3LYP-D4's structures and vibrations of the lowest forms that a learned potential proposed, at 25 °C. Each species' form was chosen by ωB97M-V, allowing for outer waters, and so needn't be its lowest without them, or in another method. We found too few measured constants of this sort to check it. As a rough guide, this is the check of our binding constants. Against 553 binding constants that were measured, or follow from measured constants, ωB97M-V's values with no outer waters were 9.3 powers of ten off on average (185% of their mean size), with a mean error of +9.3.", {"for": ["acetate, as C₂H₄O₂", "fluoride, as HF", "glycinate, as C₂H₅NO₂", "oxalate, as C₂H₂O₄", "peroxide, as H₂O₂", "phosphate, as H₃PO₄"], "about": "The local approximation can err more for a metal's oxo ions than for other species. On seven such reactions it was within 0.04 eV of canonical CCSD(T) for four, and off by 1.0, 2.2 and 2.3 powers of ten for the rest, the last being for HMnO₄'s pKa with no outer waters, which it puts at −2.0 against the canonical −4.3 (about 50% off)."}], "members": [{"member": "acetate, as C₂H₄O₂", "note": "[Ta(C₂H₃O₂)(OH)₅]⁻ + C₂H₄O₂ ⇌ [TaO(C₂H₃O₂)₂(OH)₂(H₂O)]⁻ + H₂O.", "ωB97M-V": 2.1, "PBE0-D3(BJ)": 2.9, "r²SCAN-D4": 2.5, "LC-ωPBE-D3(BJ)": 2.2}, {"member": "catecholate, as C₆H₆O₂", "note": "[TaO(C₆H₄O₂)(OH)₂(H₂O)]⁻ + C₆H₆O₂ ⇌ [Ta(C₆H₄O₂)₂(OH)₂]⁻ + 2 H₂O.", "ωB97M-V": 7.5, "PBE0-D3(BJ)": 8.2, "r²SCAN-D4": 8.3, "LC-ωPBE-D3(BJ)": 8.1}, {"member": "fluoride, as HF", "note": "[TaF(OH)₅]⁻ + HF ⇌ [TaOF₂(OH)₂(H₂O)]⁻ + H₂O.", "ωB97M-V": 10.5, "PBE0-D3(BJ)": 10.6, "r²SCAN-D4": 10.7, "LC-ωPBE-D3(BJ)": 10.5}, {"member": "glycinate, as C₂H₅NO₂", "note": "[TaO(C₂H₄NO₂)(OH)₃]⁻ + C₂H₅NO₂ ⇌ [TaO(C₂H₄NO₂)₂(OH)₂]⁻ + H₂O.", "ωB97M-V": -0.2, "PBE0-D3(BJ)": -1.0, "r²SCAN-D4": -1.3, "LC-ωPBE-D3(BJ)": -0.4, "CCSD(T)": -0.2}, {"member": "malonate, as C₃H₄O₄", "note": "[TaO(C₃H₂O₄)(OH)₂(H₂O)]⁻ + C₃H₄O₄ ⇌ [Ta(C₃H₂O₄)(C₃H₃O₄)(OH)₃]⁻ + H₂O.", "ωB97M-V": 3.7, "PBE0-D3(BJ)": 5.0, "r²SCAN-D4": 5.3, "LC-ωPBE-D3(BJ)": 4.7}, {"member": "oxalate, as C₂H₂O₄", "note": "[Ta(C₂O₄)(OH)₄]⁻ + C₂H₂O₄ ⇌ [Ta(C₂O₄)₂(OH)₂(H₂O)]⁻ + H₂O.", "ωB97M-V": 6.1, "PBE0-D3(BJ)": 5.5, "r²SCAN-D4": 6.0, "CCSD(T)": 7.1}, {"member": "peroxide, as H₂O₂", "note": "[Ta(O₂)(OH)₄(H₂O)]⁻ + H₂O₂ ⇌ [Ta(O₂)₂(OH)₂(H₂O)]⁻ + 2 H₂O.", "ωB97M-V": 5.9, "PBE0-D3(BJ)": 6.7, "r²SCAN-D4": 7.1, "LC-ωPBE-D3(BJ)": 5.9, "CCSD(T)": 8.6}, {"member": "phosphate, as H₃PO₄", "note": "[Ta(HPO₄)(OH)₄(H₂O)]⁻ + H₃PO₄ ⇌ [Ta(HPO₄)(H₂PO₄)(OH)₃]⁻ + 2 H₂O.", "ωB97M-V": 8.6, "PBE0-D3(BJ)": 8.6, "r²SCAN-D4": 7.5, "LC-ωPBE-D3(BJ)": 9.5, "CCSD(T)": 9.6}, {"member": "silicate, as H₄SiO₄", "note": "[TaO(H₃SiO₄)(OH)₃(H₂O)]⁻ + H₄SiO₄ ⇌ [Ta(H₃SiO₄)₂(OH)₄]⁻ + H₂O.", "ωB97M-V": 5.4, "PBE0-D3(BJ)": 5.5, "r²SCAN-D4": 5.5, "LC-ωPBE-D3(BJ)": 6.1}]}, {"quantity": "the product's shortest bond from the centre to that ligand, in Å", "methods_and_checks": ["B3LYP-D4 in C-PCM water, with no outer waters. Each species' form was chosen by ωB97M-V, allowing for outer waters, and so needn't be its lowest without them, or in another method."], "members": [{"member": "acetate, as C₂H₄O₂", "note": "In [TaO(C₂H₃O₂)₂(OH)₂(H₂O)]⁻.", "B3LYP-D4": 2.109}, {"member": "catecholate, as C₆H₆O₂", "note": "In [Ta(C₆H₄O₂)₂(OH)₂]⁻.", "B3LYP-D4": 2.04}, {"member": "fluoride, as HF", "note": "In [TaOF₂(OH)₂(H₂O)]⁻.", "B3LYP-D4": 1.994}, {"member": "glycinate, as C₂H₅NO₂", "note": "In [TaO(C₂H₄NO₂)₂(OH)₂]⁻.", "B3LYP-D4": 2.157}, {"member": "malonate, as C₃H₄O₄", "note": "In [Ta(C₃H₂O₄)(C₃H₃O₄)(OH)₃]⁻.", "B3LYP-D4": 2.048}, {"member": "oxalate, as C₂H₂O₄", "note": "In [Ta(C₂O₄)₂(OH)₂(H₂O)]⁻.", "B3LYP-D4": 2.062}, {"member": "peroxide, as H₂O₂", "note": "In [Ta(O₂)₂(OH)₂(H₂O)]⁻.", "B3LYP-D4": 1.994}, {"member": "phosphate, as H₃PO₄", "note": "In [Ta(HPO₄)(H₂PO₄)(OH)₃]⁻.", "B3LYP-D4": 2.096}, {"member": "silicate, as H₄SiO₄", "note": "In [Ta(H₃SiO₄)₂(OH)₄]⁻.", "B3LYP-D4": 2.0}]}]}